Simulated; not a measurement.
{"formula": "Y3VO5(OH)3", "space_group": "P2_1/m", "property": "effective masses", "method": {"name": "r²SCAN+U without spin–orbit coupling or phonons, as the bare bands' conductivity masses, averaged over each edge's carriers at 300 K", "program": "The DFT code and BoltzTraP2 26.3.1"}, "notes": ["A carrier's mass is the harmonic mean over directions.", "The distance to the next band is the least at one k-point, among the states within 0.1 eV of the edge.", "A density-of-states mass is that of one band with both spins which would hold as many carriers.", "The moments are held in their order, which a real crystal may have lost at 300 K. Another order, even of nearly the same energy, can halve or double a heavy mass.", "Values are capped at 50 mₑ. A heavier mass is only rough, and the interpolation's noise can make it far too light.", "These masses can depend strongly on the U, and with the same U two codes differed by a quarter in one of our tests. Real carriers in such a crystal may hop as small polarons, which are left out.", "Coordinates of k are in the reciprocal axes of the conventional cell.", "The remaining notes are on the crystal's structure and ground state.", "r²SCAN+U can choose the wrong magnetic order, or give one to a crystal that really has none.", "A U can give moments to a compound with one d electron that really has none, as it does the metal SrVO₃, and VO₂, whose ions really pair."], "caution": "Some of these results are doubtful; see the notes after them.", "values": {"electron_mass_mₑ": 5.5, "electron_masses_by_direction_mₑ": {"at 7° from c": 3.5, "along b": 7.1, "at 7° from the normal to the bc plane": 8.7}, "electron_density_of_states_mass_mₑ": 3.8, "effective_density_of_conduction_states_at_300_K_per_cm3": 1.8e+20, "conduction_bottom_at": "zone-boundary point k = (0.5, 0, 0)", "distance_to_the_next_conduction_band_of_its_spin_eV": 0.0, "distance_to_the_conduction_bottom_of_the_other_spin_eV": 0.67, "hole_mass_mₑ": 17, "hole_masses_by_direction_mₑ": {"at 2° from a": 8.6, "along b": 18, "at 2° from the normal to the ab plane": "over 50"}, "hole_density_of_states_mass_mₑ": 13, "effective_density_of_valence_states_at_300_K_per_cm3": 1.2e+21, "valence_top_at": "zone-boundary point k = (0.5, 0, −0.5)", "distance_to_the_next_valence_band_of_its_spin_eV": 0.0, "distance_to_the_valence_top_of_the_other_spin_eV": 1.92}, "structure": {"cell": {"a": 5.538, "b": 10.292, "c": 5.908, "beta": 105.21}, "sites": [["Y", "2e", 0.229, 0.25, 0.2035], ["Y", "4f", 0.3145, 0.0394, 0.6949], ["V", "2e", 0.8125, 0.25, 0.5399], ["O", "2e", 0.4309, 0.25, 0.894], ["O", "2e", 0.9309, 0.25, 0.8361], ["O", "4f", 0.004, 0.6251, 0.5971], ["O", "4f", 0.2715, 0.02, 0.0639], ["O", "4f", 0.4589, 0.6303, 0.5395], ["H", "2e", 0.6104, 0.25, 0.9139], ["H", "4f", 0.1569, 0.5451, 0.0907]], "relaxed_in": "r²SCAN+U (U = 1 eV on V)", "starting_structure": "a calculated one from the Materials Project"}, "ground_state": {"method": "r²SCAN+U", "program": "dft", "energy_above_hull_meV_per_atom": 0, "magnetic_order": "ferromagnetic", "kind_of_order_is_decided_in_this_method": false}, "notes_on_the_results": {"notes": ["Holes, whose edge lies at the zone-boundary point k = (0.5, 0, −0.5): 8.61 mₑ at 2° from a, 18.5 along b and 95 at 2° from the normal to the ab plane, with a harmonic mean of 16.6. Their density-of-states mass, that of one band with both spins which would hold as many carriers as all their valleys do, is 13.0 mₑ. At the edge's own wavevector, the next band of its spin lies 0.05 eV lower. Among the states within 0.1 eV of the edge, that vertical distance falls to zero. The other spin's edge lies about 1.92 eV lower.", "The gap of these bands, 1.95 eV, is well under HSE06's, 3.60, but HSE06 can overstate the gaps of such compounds, so either may be the nearer.", "The remaining notes are on the crystal's structure and ground state.", "The magnetic order is undecided, since the lowest states are too close to rank with confidence.", "The gap depends on the order: in r²SCAN+U and on the same k-points, another state, with opposed spins and no net moment, has a gap that is 0.07 eV wider."], "on_the_method": {"known_error": "We have no test on magnets or on bands as narrow as its electrons' and holes', whose masses depend strongly on the functional and the U, and whose real carriers often hop as small polarons."}}, "run_times": {"this_property": ["r²SCAN+U single point with band energies, 6 runs (30 atoms, 126 k-points, spin-polarised): from 21 s (bands at 2 k-points) to 85 s (bands at 320 k-points) on 16 vCPUs (AMD EPYC), summing to 5.7 min.", "BoltzTraP2, band interpolation and Boltzmann transport (30 atoms, 6 bands, 455 irreducible k-points): 6 s on 4 vCPUs (AMD EPYC).", "Together these used 91 vCPU-minutes."]}}